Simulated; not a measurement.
{"formula": "Sc5AgIn4", "space_group": "P4/mmm", "property": "Bader charges", "method": {"name": "r²SCAN, with Bader's analysis of the density", "program": "our DFT code", "known_error": "In our tests on over 100 crystals, our DFT code's and VASP's mean charges of an element differed by 0.01 e in the median, and by about 0.3 e at most, in perchlorates, where our DFT code's match a calculation with all the electrons."}, "notes": ["Sites are numbered by element in the order of the structure's list, and are given only where an element's atoms differ by 0.05 e or more.", "A Bader charge is not an oxidation state: in a salt it's usually smaller, and in an alloy it also counts how the atoms share the space.", "Our own script averages the atoms' charges, and gives any maximum of the density on a bond between two like atoms of a non-metal or metalloid to those atoms.", "Electrons between the atoms, as in an electride, count as an atom's unless the density has a maximum there.", "The remaining notes are on the crystal's structure and ground state.", "r²SCAN can give a metal moments that are too large, or that the real one lacks, and can choose the wrong order."], "caution": "The crystal's structure or ground state is in some doubt; see the notes after the results.", "structure": {"cell": {"a": 3.283, "c": 20.307}, "sites": [["Sc", "1a", 0, 0, 0], ["Sc", "2g", 0, 0, 0.2069], ["Sc", "2g", 0, 0, 0.4113], ["Ag", "1d", 0.5, 0.5, 0.5], ["In", "2h", 0.5, 0.5, 0.1037], ["In", "2h", 0.5, 0.5, 0.3104]], "relaxed_in": "r²SCAN", "starting_structure": "a calculated one from the Alexandria database"}, "values": {"mean_charges_e": {"Sc": 1.33, "Ag": -1.44, "In": -1.3}, "charges_of_unlike_sites_e": {"Sc1": 1.28, "Sc2": 1.28, "Sc3": 1.4}, "mean_basin_volumes_Å3": {"Sc": 13.5, "Ag": 26.6, "In": 31.2}}, "ground_state": {"method": "r²SCAN", "program": "our DFT code", "energy_above_hull_meV_per_atom": 17, "magnetic_order": "ferrimagnetic", "kind_of_order_is_decided_in_this_method": false}, "notes_on_the_results": {"notes": ["The remaining notes are on the crystal's structure and ground state.", "The magnetic order is undecided, since the lowest states are too close to rank with confidence."]}, "run_times": {"this_property": ["Our DFT code, r²SCAN single point with Bader charges (10 atoms, 484 k-points, spin-polarised): 20 s on 16 vCPUs (AMD EPYC)."]}}